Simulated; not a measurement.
{"formula": "La2Si2O7", "space_group": "P-1", "property": "spin–orbit splittings at the band edges", "method": {"name": "r²SCAN with spin–orbit coupling", "program": "dft", "known_error": "In our tests on 11 semiconductors with no atom heavier than tellurium, r²SCAN's split-off energies were typically 5% under the measured ones (in Carrier and Wei, arXiv:cond-mat/0403409), while its gaps are usually too narrow, and its spin splittings have had only one test against measurement (Sakano et al., arXiv:1205.3005)."}, "notes": ["The bands, and so the gap, were made self-consistent with spin–orbit coupling, with no atom moved.", "The crystal has an inversion, which with time reversal keeps every level twofold, so no band's spins are split.", "Coordinates of k are in the reciprocal axes of the conventional cell.", "The remaining notes are on the crystal's structure and ground state.", "The gap in r²SCAN is typically 20 to 30% too narrow, by our tests."], "structure": {"cell": {"a": 6.821, "b": 6.875, "c": 12.517, "alpha": 82.84, "beta": 88.3, "gamma": 88.88}, "sites": [["La", "2i", 0.0809, 0.3337, 0.1558], ["La", "2i", 0.2377, 0.7152, 0.3518], ["La", "2i", 0.3226, 0.2631, 0.8615], ["La", "2i", 0.3693, 0.8672, 0.6394], ["Si", "2i", 0.1625, 0.8141, 0.0885], ["Si", "2i", 0.1634, 0.1942, 0.4118], ["Si", "2i", 0.2268, 0.3956, 0.6068], ["Si", "2i", 0.4301, 0.7844, 0.8962], ["O", "2i", 0.0037, 0.3266, 0.9517], ["O", "2i", 0.0183, 0.8663, 0.6546], ["O", "2i", 0.0608, 0.9815, 0.15], ["O", "2i", 0.0766, 0.4155, 0.7086], ["O", "2i", 0.0926, 0.2833, 0.5242], ["O", "2i", 0.2937, 0.6384, 0.8385], ["O", "2i", 0.2974, 0.3521, 0.3363], ["O", "2i", 0.2995, 0.9035, 0.9827], ["O", "2i", 0.3035, 0.5971, 0.5423], ["O", "2i", 0.3086, 0.6699, 0.1656], ["O", "2i", 0.3072, 0.0053, 0.447], ["O", "2i", 0.3804, 0.3151, 0.045], ["O", "2i", 0.4026, 0.2505, 0.6531], ["O", "2i", 0.4885, 0.9622, 0.804]], "relaxed_in": "r²SCAN", "starting_structure": "a measured one from the Crystallography Open Database"}, "values": {"r²SCAN_gap_without_the_coupling_eV": 5.37, "r²SCAN_gap_with_the_coupling_eV": 5.35, "valence_top_at": "near k = (0.08, 0.17, −0.4)", "conduction_bottom_at": "near k = (0.33, −0.25, 0.33)", "valence_spin_splitting_meV": 0, "valence_spin_splitting_coefficient_α_eV_Å": 0, "conduction_spin_splitting_meV": 0, "conduction_spin_splitting_coefficient_α_eV_Å": 0}, "ground_state": {"method": "r²SCAN", "program": "dft", "energy_above_hull_meV_per_atom": 0, "magnetic_order": "none"}, "notes_on_the_results": {"notes": ["Without the coupling, neither edge is a threefold level that lies clear of the other bands, so no split-off energy is given."]}, "run_times": {"this_property": ["r²SCAN+SOC single point with band energies (44 atoms, 16 k-points, with a search for the band edges): 63 min on 16 vCPUs (AMD EPYC)."]}}